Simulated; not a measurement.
{"formula": "CuBSe2", "space_group": "I-42d", "property": "self-trapping of a carrier as a small polaron", "of": {"carrier": "hole"}, "method": {"name": "r²SCAN supercell at one k-point, searched from several distortions in PBEsol, with the carrier's self-interaction avoided by taking its energy from an orbital of the distorted, neutral cell and its forces from a run with a twentieth of it", "program": "VASP 6.6.1, with our DFT code for the permittivities", "known_error": "In 34 cases in oxides and halides, of which only three were free holes, it agreed with measurement on whether a carrier traps itself."}, "notes": ["A starting distortion around a single atom was calculated for Cu and Se, and for no other element.", "The remaining notes are on the crystal's structure and ground state.", "r²SCAN puts Cu's and Ag's filled d levels too high, so such a compound's gap is typically 0.6 to 1.1 eV too narrow, and can close."], "values": {"trapping_energy_eV": 0.0}, "structure": {"cell": {"a": 5.287, "c": 9.67}, "sites": [["Cu", "4a", 0, 0, 0], ["B", "4b", 0, 0, 0.5], ["Se", "8d", 0.2963, 0.25, 0.125]], "relaxed_in": "r²SCAN", "starting_structure": "a calculated one from the Materials Project"}, "ground_state": {"method": "r²SCAN", "program": "our DFT code", "energy_above_hull_meV_per_atom": 42, "magnetic_order": "none"}, "notes_on_the_results": {"notes": ["The supercell has 48 atoms, and its images lie 9.7 Å apart. In that cell, at one mean-value k-point, away from Γ, VASP relaxed five starting distortions with PBEsol, in which none bound the hole, and then the likeliest of them with r²SCAN. In r²SCAN, at that k-point, the undistorted cell's highest filled orbital is 61% on Cu and 37% on Se, counting only what lies within spheres about the atoms.", "No self-trapped hole was found. From the likeliest starting structure it spread too far to count as localised in both functionals, even when the forces that it exerts on the atoms were artificially increased. So the trapping energy is given as 0. A large polaron, wider than the cell, isn't ruled out."]}, "run_times": {"this_property": ["Our DFT code, r²SCAN single point (8 atoms, 75 k-points): 4 s on 4 vCPUs (AMD EPYC).", "Our DFT code, r²SCAN DFPT Γ-point phonons, permittivity and Born charges with their ground state (8 atoms, 5×5×5 k-mesh, 5×5×5 k-mesh for the density and further k-points of its own for the field's response): 31 s on 16 vCPUs (Intel Xeon)."]}}